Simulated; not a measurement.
{"formula": "YMgAl", "space_group": "Imma", "property": "relaxed structure and formation energy", "method": {"name": "r²SCAN", "program": "dft", "known_error": "On alloys and other crystals with few anions or none in our tests, it missed measured formation enthalpies by 0.05 eV per atom and volumes by 1.5% on average. Its competing phases and elements may have used any of our builds. Put on one zero, their energies agreed within 0.13 meV per atom in nine of ten, but about one magnetic run in fifty ended in another state."}, "notes": ["A learned potential took the relaxation's first steps, and DFT finished it. No distortion of lower symmetry was looked for, except any that an order of spins or orbitals brings, so the crystal may be unstable against one.", "The hull is built from a list of measured and predicted phases of these elements, in the same method. Most of those were relaxed by a learned potential and then loosely by DFT, which in a few left the potential's cell as it was.", "In our tests the cohesive energies of 22 transition metals missed by 0.4 eV per atom on average, and a compound carries its elements' errors in proportion.", "The states at the Fermi level are averaged over about 0.1 eV.", "The formation energy is relative to hcp Y (ferromagnetic in r²SCAN, unlike the real metal; the moments lower that metal by about 40 meV per Y atom), hcp Mg and fcc Al."], "structure": {"cell": {"a": 5.697, "b": 5.861, "c": 8.155}, "sites": [["Y", "4e", 0, 0.25, 0.6307], ["Mg", "4c", 0.25, 0.25, 0.25], ["Al", "4a", 0, 0, 0]], "relaxed_in": "r²SCAN", "before_relaxation": {"source": "a calculated one from the Alexandria database", "space_group": "Imma", "cell": {"a": 5.731, "b": 5.865, "c": 8.154}, "sites": [["Y", "4e", 0, 0.25, 0.6307], ["Mg", "4c", 0.25, 0.25, 0.25], ["Al", "4a", 0, 0, 0]]}}, "values": {"formation_energy_eV_per_atom": -0.319, "energy_above_hull_meV_per_atom": 45, "cohesive_energy_eV_per_atom": 3.46, "band_gap_eV": 0.0, "states_at_fermi_level_per_eV_per_atom": 0.63, "unenhanced_sommerfeld_coefficient_mJ_per_K2_per_mol_of_atoms": 1.49, "density_g_per_cm3": 3.42, "volume_Å3_per_atom": 22.69, "magnetic_order": "none", "dimensions_of_bonding": 3, "is_polar": false, "nearest_neighbours_Å": {"Mg–Mg": 2.85, "Mg–Al": 2.89, "Y–Al": 3.35}, "neighbours": {"Y": "6 Al (2 at 3.35 and 4 at 3.38 Å), 6 Mg (4 at 3.40 and 2 at 3.42 Å) and 4 Y (2 at 3.45 and 2 at 3.62 Å)", "Mg": "2 Mg at 2.85 Å, 4 Al at 2.89 Å and 6 Y (4 at 3.40 and 2 at 3.42 Å) [icosahedron]", "Al": "4 Mg at 2.89 Å, 2 Al at 2.93 Å and 6 Y (2 at 3.35 and 4 at 3.38 Å) [icosahedron]"}, "lowest_mixture_of_other_formulas": [{"formula": "YAl2", "space_group": "Fd-3m", "share_of_atoms": 0.429, "formation_energy_eV_per_atom": -0.581, "structure_is_from": "the Materials Project"}, {"formula": "YMg3", "space_group": "Fm-3m", "share_of_atoms": 0.381, "formation_energy_eV_per_atom": -0.097, "structure_is_from": "the Materials Project"}, {"formula": "Y2MgAl", "space_group": "Fm-3m", "share_of_atoms": 0.191, "formation_energy_eV_per_atom": -0.319, "structure_is_from": "the Materials Project"}], "energy_above_that_mixture_meV_per_atom": 27}, "notes_on_the_results": {"notes": ["The crystal lies 45 meV per atom above another structure of this formula, one from the Materials Project in space group P-62m. That structure has a formation energy of −0.364 eV per atom and 23.7 Å³ per atom, and is listed with 9 atoms in its primitive cell. On its own mesh of k-points, that structure's gap is zero in r²SCAN. The Materials Project or the COD lists a sample in that space group.", "No lower state came from starting with parallel or opposed spins. The first, coarse run had moments, which died in the relaxation."]}, "run_times": {"relaxation_and_ground_state": ["The learned potential PET-MAD, first guess at the structure, which DFT may not use (6 atoms): 11 s on 4 vCPUs (AMD EPYC).", "r²SCAN single point, 9 runs: from 11 s (6 atoms, 6×6×6 k-mesh, light settings) to 30 s (12 atoms, 108 k-points, spin-polarised, light settings) on 4 vCPUs (Intel Xeon), summing to 3.0 min.", "r²SCAN single point, 2 runs (12 atoms, 108 k-points, spin-polarised, light settings): 4 to 11 s each on 16 vCPUs.", "r²SCAN relaxation, 2 runs (6 atoms, 300 k-points, spin-polarised, 5 steps): 14 to 16 s each on 16 vCPUs (Intel Xeon).", "r²SCAN single point with band energies (6 atoms, 7×7×7 k-mesh, bands at 244 k-points): 8 s on 16 vCPUs (Intel Xeon).", "Together these used 27 vCPU-minutes."]}}